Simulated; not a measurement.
{"formula": "FeCr2O4", "space_group": "Fd-3m", "property": "the elastic constants, and the bulk, shear and Young's moduli", "method": {"name": "small strains, starting from the crystal as relaxed in r²SCAN+D3", "program": "our DFT code", "run_in": "r²SCAN+D3", "as_run": ["Our DFT code strained the relaxed crystal, in r²SCAN+D3."], "in_general": "The cell is strained slightly along each independent direction, its atoms are relaxed, and the elastic constants are read from the stresses, in the ground state's own method and magnetic order. The moduli are Hill's means for a dense polycrystal at 0 K. They say how a perfect crystal gives at first, and nothing of when it yields or breaks. Our DFT code, VASP or ABINIT gives the forces and stresses, and our own scripts fit the constants to them. Outside our DFT code they also relax the atoms, and they correct VASP's stress for its cutoff."}, "notes": ["Our DFT code strained the relaxed crystal, in r²SCAN+D3."], "caution": "Some of these results are doubtful; see the notes after them.", "structure": {"origin_choice": 2, "cell": {"a": 8.328}, "sites": [["Fe", "8a", 0.125, 0.125, 0.125], ["Cr", "16d", 0.5, 0.5, 0.5], ["O", "32e", 0.2615, 0.2615, 0.2615]], "relaxed_in": "r²SCAN+D3", "starting_structure": "a measured one from the Crystallography Open Database"}, "values": {"bulk_modulus_in_GPa": 199, "shear_modulus_in_GPa": 64, "Young's_modulus_in_GPa": 172}, "notes_on_the_results": {"notes": ["Elastic constants in GPa (atoms relaxed under strains of about 1%, averaged over magnetic domains): C₁₁ = 259, C₁₂ = 169, C₄₄ = 80.0.", "A polycrystal, by Hill's mean: bulk modulus 199 GPa, shear modulus 63.5 GPa, Young's modulus 172 GPa, Poisson's ratio 0.36."], "on_the_method": {"caveats": ["D3's coefficients change steeply with this crystal's size, which may have given it a false cell, energy, modulus or magnetic order."]}}, "run_times": {"this_calculation": ["Our DFT code, r²SCAN+D3 relaxation in a fixed cell for the elastic constants, 7 runs (28 atoms, 200 k-points, spin-polarised): from 6.4 min (6 steps) to 18 min (8 steps) on 16 vCPUs, summing to 75 min."]}}